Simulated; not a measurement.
{"formula": "Y2CuGe2", "space_group": "C2/m", "property": "orbital make-up of the electronic states", "method": {"name": "r²SCAN, with Löwdin's projections of the states", "program": "our DFT code", "known_error": "In our tests on 61 crystals, our DFT code and VASP agreed within 0.05 eV on a centre and 1 point on a share nine times in ten, but another choice of orbitals often changes a share by 10 to 60% of itself, and typically moves a centre by 0.1 eV, or by 0.3 for an early metal's d and 0.7 for a metal's p."}, "notes": ["Our DFT code projects the states on free atoms' orbitals, made orthogonal by Löwdin's method, and our own script averages over energy, so counts and shares are approximate.", "A shell's centre is the mean energy of the middle 80% of its filled states, over all its element's atoms, and its marks are the means around their 10% and 90% points. Its count includes its share of the bonds, so a formally empty shell has one too.", "Energies are from the Fermi level, and states are counted down to −12 eV, or −17 for Y 4d, Ge 4s and Ge 4p. A shell may have gaps between its marks, so its centre is a mean and needn't be a level. Weight in a distant band can pull a mark far out, and the centre too.", "Densities of states are of both spins, and are converged to about 5%, except beside narrow peaks and in dips. Those at the Fermi level are averaged over about 0.1 eV, so beside a steep edge they take in its tail.", "The rest of the states lies in shells that aren't named, such as most elements' outer s, or in no orbital, as between the atoms. Most metals' empty p shells aren't projected on, so their neighbours' counts and shares take in part of that weight.", "The d shell of Y is wide enough to take in part of the neighbours' states, so its weight in the filled states and at the Fermi level can be too high.", "The remaining notes are on the crystal's structure and ground state.", "r²SCAN can give a metal moments that are too large, or that the real one lacks, and can choose the wrong order."], "caution": "The crystal's structure or ground state is in some doubt; see the notes after the results.", "structure": {"cell": {"a": 10.571, "b": 4.227, "c": 10.252, "beta": 118.17}, "sites": [["Y", "4i", 0.0073, 0, 0.3291], ["Y", "4i", 0.1878, 0, 0.1035], ["Cu", "4i", 0.2788, 0, 0.6461], ["Ge", "4i", 0.354, 0, 0.4325], ["Ge", "4i", 0.4826, 0, 0.1189]], "relaxed_in": "r²SCAN", "starting_structure": "a calculated one from the Alexandria database"}, "values": {"filled_shells": {"Y 4d": {"electrons_per_atom": 2.1, "centre_eV": -2.41, "lower_mark_eV": -7.5, "upper_mark_eV": -0.4}, "Cu 3d": {"electrons_per_atom": 9.7, "centre_eV": -3.6, "lower_mark_eV": -4.3, "upper_mark_eV": -2.6}, "Ge 4s": {"electrons_per_atom": 1.4, "centre_eV": -9.0, "lower_mark_eV": -10.4, "upper_mark_eV": -5.2}, "Ge 4p": {"electrons_per_atom": 3.1, "centre_eV": -2.92, "lower_mark_eV": -5.5, "upper_mark_eV": -1.1}}, "states_at_the_fermi_level_per_eV_per_atom": 0.42, "mean_states_per_eV_per_atom_in_ranges_from_the_fermi_level": {"−1.5 to 0 eV": 0.41, "−0.3 to 0 eV": 0.35, "0 to 0.3 eV": 0.46, "0 to 1.5 eV": 0.43}, "shares_at_the_fermi_level_percent": {"Y 4d": 63, "Ge 4p": 22, "Cu 3d": 5, "Ge 4s": 2, "the rest": 8}, "states_at_the_fermi_level_per_eV_per_atom_of_its_element": {"Y 4d": 0.67, "Cu 3d": 0.099, "Ge 4s": 0.026, "Ge 4p": 0.23}}, "ground_state": {"method": "r²SCAN", "program": "our DFT code", "energy_above_hull_meV_per_atom": 47, "magnetic_order": "ferromagnetic", "kind_of_order_is_decided_in_this_method": false}, "notes_on_the_results": {"notes": ["Within 1.5 eV of the Fermi level the density of states, per eV and atom and averaged over about 0.1 eV, is highest (0.68) at +0.35 eV. It stays above half of that from −0.18 to +1.08 eV. Within 1.5 eV of the Fermi level it is lowest (0.28) at +1.35 eV.", "The remaining notes are on the crystal's structure and ground state.", "The magnetic order is undecided, since the lowest states are too close to rank with confidence."]}, "run_times": {"this_property": ["Our DFT code, r²SCAN single point with density of states (10 atoms, 9×9×9 k-mesh, 17×17×17 k-mesh for the density of states, spin-polarised): 4.7 min on 16 vCPUs (AMD EPYC)."]}}